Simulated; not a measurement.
{"formula": "MgNb2Pt9", "space_group": "P4/mmm", "property": "orbital make-up of the electronic states", "method": {"name": "r²SCAN, with Löwdin's projections of the states", "program": "our DFT code", "known_error": "In our tests on 61 crystals, our DFT code and VASP agreed within 0.05 eV on a centre and 1 point on a share nine times in ten, but another choice of orbitals often changes a share by 10 to 60% of itself, and typically moves a centre by 0.1 eV, or by 0.3 for an early metal's d and 0.7 for a metal's p."}, "notes": ["Our DFT code projects the states on free atoms' orbitals, made orthogonal by Löwdin's method, and our own script averages over energy, so counts and shares are approximate.", "A shell's centre is the mean energy of the middle 80% of its filled states, over all its element's atoms, and its marks are the means around their 10% and 90% points. Its count includes its share of the bonds, so a formally empty shell has one too.", "Energies are from the Fermi level, and states are counted down to −12 eV, or −17 for Nb 4d. A shell may have gaps between its marks, so its centre is a mean and needn't be a level. Weight in a distant band can pull a mark far out, and the centre too.", "Densities of states are of both spins, and are converged to about 5%, except beside narrow peaks and in dips. Those at the Fermi level are averaged over about 0.1 eV, so beside a steep edge they take in its tail.", "The rest of the states lies in shells that aren't named, such as most elements' outer s, or in no orbital, as between the atoms. Most metals' empty p shells aren't projected on, so their neighbours' counts and shares take in part of that weight.", "These states are calculated without spin–orbit coupling, which would split Pt 5d."], "values": {"filled_shells": {"Nb 4d": {"electrons_per_atom": 4.0, "centre_eV": -4.32, "lower_mark_eV": -7.0, "upper_mark_eV": -1.4}, "Pt 5d": {"electrons_per_atom": 9.0, "centre_eV": -4.06, "lower_mark_eV": -6.5, "upper_mark_eV": -1.5}}, "states_at_the_fermi_level_per_eV_per_atom": 0.2, "mean_states_per_eV_per_atom_in_ranges_from_the_fermi_level": {"−1.5 to 0 eV": 0.51, "−0.3 to 0 eV": 0.19, "0 to 0.3 eV": 0.5, "0 to 1.5 eV": 0.91}, "shares_at_the_fermi_level_percent": {"Pt 5d": 51, "Nb 4d": 39, "the rest": 10}, "states_at_the_fermi_level_per_eV_per_atom_of_its_element": {"Nb 4d": 0.46, "Pt 5d": 0.13}}, "structure": {"cell": {"a": 3.965, "c": 11.861}, "sites": [["Mg", "1a", 0, 0, 0], ["Nb", "2g", 0, 0, 0.3259], ["Pt", "1c", 0.5, 0.5, 0], ["Pt", "2e", 0, 0.5, 0.5], ["Pt", "2h", 0.5, 0.5, 0.3356], ["Pt", "4i", 0, 0.5, 0.1707]], "relaxed_in": "r²SCAN", "starting_structure": "a calculated one from the Alexandria database"}, "ground_state": {"method": "r²SCAN", "program": "our DFT code", "energy_above_hull_meV_per_atom": 22, "magnetic_order": "none"}, "notes_on_the_results": {"notes": ["Within 1.5 eV of the Fermi level the density of states, per eV and atom and averaged over about 0.1 eV, is highest (1.41) at +0.50 eV. It stays above half of that from +0.23 to +1.48 eV. Within 1.5 eV of the Fermi level it is lowest (0.17) at −0.05 eV."]}, "run_times": {"this_property": ["Our DFT code, r²SCAN single point with density of states (12 atoms, 243 k-points, 1,734-point k-mesh for the density of states): 17 s on 16 vCPUs (AMD EPYC)."]}}